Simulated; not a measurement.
{"formula": "Ca2ScWO6", "space_group": "P2_1/c", "property": "surface energy and band edges", "of": {"face": "(1 0 -1)", "termination": "O, with O at 0.10 Å and O at 0.64 Å beneath it as cut"}, "method": {"name": "r²SCAN+U (U = 3 eV on W) on a slab, with HSE06 for the band edges that are marked so", "program": "dft", "known_error": "Magnets with a gap are untested, and on ten faces of other crystals ionisation energies were on average 0.8 eV too low in r²SCAN and 0.4 eV off in HSE06, and up to 1.7 and 1.1 too low. No slab in those tests had a U."}, "notes": ["The slab was started in the crystal's magnetic order, and no other was tried at the face.", "The moments are sizes, for each element's outermost atoms, however deep those lie. Each is within a sphere whose radius is about 0.4 of its atom's shortest bond, so a change in that bond at the face changes the value by that alone.", "The cut breaks 13.5 Ca–O (2.31 to 2.66 Å), 4.5 Sc–O (2.08 Å) and 4.5 W–O (1.92 Å) bonds per nm², for the two new faces together.", "The slab is bare and stoichiometric. A learned potential (PET-OMat) chose its cut and starting positions, from which r²SCAN+U relaxed it, with its middle held. A reconstruction may have been missed.", "The values leave out spin–orbit coupling.", "The remaining notes are on the crystal's structure and ground state.", "The gap in r²SCAN+U may be too narrow, but a U on Mo or W can also open a gap in a crystal that is really a metal.", "The magnetic orders were compared without spin–orbit coupling, which is strong on W, and can change which is lowest.", "r²SCAN+U can choose the wrong magnetic order, or give one to a crystal that really has none.", "A U can give moments to a compound with one d electron that really has none, as it does the metal SrVO₃, and VO₂, whose ions really pair."], "caution": "Some of these results are doubtful; see the notes after them.", "structure": {"cell": {"a": 5.461, "b": 5.633, "c": 9.631, "beta": 125.2}, "sites": [["Ca", "4e", 0.2435, 0.0533, 0.752], ["Sc", "2a", 0, 0, 0], ["W", "2d", 0.5, 0, 0.5], ["O", "4e", 0.1674, 0.1874, 0.4554], ["O", "4e", 0.2552, 0.7044, 0.4486], ["O", "4e", 0.3504, 0.0324, 0.2556]], "relaxed_in": "r²SCAN+U (U = 3 eV on W)", "starting_structure": "a calculated one from the Alexandria database", "slab": {"atoms": 60, "thickness_A": 16.4, "surface_cell": {"a": 5.63, "b": 7.87, "gamma": 90.0}}}, "values": {"surface_energy_J_per_m2": 1.34, "ionisation_energy_eV": 3.71, "electron_affinity_eV": 2.67, "ionisation_energy_hse06_eV": 3.51, "electron_affinity_hse06_eV": 2.51, "gap_at_face_eV": 1.04, "tensile_surface_stress_averaged_over_directions_N_per_m": 2.5, "outer_atoms_move_out_from_slab_middle_A": {"O": -0.28}, "moment_within_spheres_of_topmost_atoms_μB": {"W": 0.3}, "their_moment_within_spheres_in_the_crystal_μB": {"W": 0.43}}, "ground_state": {"method": "r²SCAN+U", "program": "dft", "energy_above_hull_meV_per_atom": 18, "magnetic_order": "ferromagnetic", "kind_of_order_is_decided_in_this_method": false}, "notes_on_the_results": {"notes": ["In HSE06 the crystal and the slab may have their open shells in different states, so its band edges are less sure.", "In the slab's middle, the orbitals that have a U started from the crystal's own filling. Near its faces they went on from a thinner slab's, which had started from that too. The free atoms were slightly shaken. Some or all of the outer W ions ended in another filling than the crystal's. The outer ions' other fillings weren't searched, and one may lie lower.", "The remaining notes are on the crystal's structure and ground state.", "The lowest calculated mixture of competing phases rests on the fitted energy of W, with which that metal's compounds are usually off by 0.1 eV for each of its atoms, and seldom by over 0.3. Alloys and other metal-rich compounds of W are left out in r²SCAN+U, and one of them might lower the mixture.", "The magnetic order is undecided, since the lowest states are too close to rank with confidence.", "The gap depends on the order: in r²SCAN+U and on the same k-points, another state, with opposed spins and no net moment, has a gap that is 0.32 eV wider."]}, "run_times": {"this_property": ["The learned potential PET-OMat, first guess at the structure, which DFT may not use (20 atoms): 8 s on 4 vCPUs (AMD EPYC).", "The learned potential PET-OMat, screening and relaxations of candidate slabs, 3 runs (at most 96 atoms): from 1.8 min (1 face) to 5.6 min (14 faces) on 16 vCPUs (AMD EPYC), summing to 9.5 min.", "r²SCAN+U single point, 15 runs (spin-polarised): from 10 s (20 atoms, 60 k-points) to 4.1 min (60 atoms, 30 k-points, cell with vacuum) on 16 vCPUs (Intel Xeon), summing to 17 min.", "r²SCAN+U relaxation in a fixed cell, 10 runs (spin-polarised): from 40 s (20 atoms, 60 k-points, 6 steps) to 5.0 min (40 atoms, 9 k-points, cell with vacuum, 16 steps) on 16 vCPUs (Intel Xeon), summing to 25 min.", "r²SCAN+U single point with band energies, 3 runs (60 atoms, spin-polarised, cell with vacuum): from 3.6 min (12 k-points, bands at 29 k-points) to 4.6 min (30 k-points, bands at 38 k-points) on 16 vCPUs (Intel Xeon), summing to 12 min.", "r²SCAN+U single point with band energies (20 atoms, 36 k-points, bands at 1 k-point, spin-polarised): 45 s on 4 vCPUs (Intel Xeon).", "HSE06 single point with band energies, 2 runs (20 atoms, 36 k-points, bands at 2 k-points, spin-polarised): 83 s to 1.7 min each on 16 vCPUs (Intel Xeon).", "PBEsol+U single point, 2 runs (20 atoms, 12 k-points, spin-polarised): 10 to 12 s each on 4 vCPUs (AMD EPYC).", "PBEsol+U search for the lowest filling of the orbitals (20 atoms, 12 k-points, spin-polarised, light settings): 1.7 min on 4 vCPUs (AMD EPYC).", "HSE06 single point, 3 runs (40 atoms, spin-polarised, cell with vacuum): from 31 min (9 k-points) to 83 min (6 k-points) on 16 vCPUs (Intel Xeon), summing to 2.6 h.", "Together these used 59 vCPU-hours.", "These runs were for 4 cuts of its faces together."]}}